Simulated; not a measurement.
{"formula": "Sr2Ag2BiAs", "space_group": "P-6m2", "property": "Bader charges", "method": {"name": "r²SCAN+rVV10, with Bader's analysis of the density", "program": "our DFT code", "known_error": "In our tests on over 100 crystals, our DFT code's and VASP's mean charges of an element differed by 0.01 e in the median, and by about 0.3 e at most, in perchlorates, where our DFT code's match a calculation with all the electrons."}, "notes": ["Sites are numbered by element in the order of the structure's list, and are given only where an element's atoms differ by 0.05 e or more.", "A Bader charge is not an oxidation state: in a salt it's usually smaller, and in an alloy it also counts how the atoms share the space.", "Our own script averages the atoms' charges, and gives any maximum of the density on a bond between two like atoms of a non-metal or metalloid to those atoms.", "Electrons between the atoms, as in an electride, count as an atom's unless the density has a maximum there.", "The values leave out spin–orbit coupling."], "caution": "The crystal's structure or ground state is in some doubt; see the notes after the results.", "values": {"mean_charges_e": {"Sr": 1.43, "Ag": -0.34, "Bi": -0.95, "As": -1.24}, "charges_of_unlike_sites_e": {"Ag1": -0.25, "Ag2": -0.43}, "mean_basin_volumes_Å3": {"Sr": 20.0, "Ag": 25.5, "Bi": 38.2, "As": 33.4}}, "structure": {"cell": {"a": 4.716, "c": 8.439}, "sites": [["Sr", "2g", 0, 0, 0.238], ["Ag", "1c", "1/3", "2/3", 0], ["Ag", "1f", "2/3", "1/3", 0.5], ["Bi", "1d", "1/3", "2/3", 0.5], ["As", "1e", "2/3", "1/3", 0]], "relaxed_in": "r²SCAN+rVV10", "starting_structure": "a calculated one from the Open Quantum Materials Database"}, "ground_state": {"method": "r²SCAN+rVV10", "program": "our DFT code", "energy_above_hull_meV_per_atom": 36, "magnetic_order": "none"}, "notes_on_the_results": {"notes": ["The remaining notes are on the crystal's structure and ground state.", "The ground state's bands, in r²SCAN+rVV10, touch or overlap only slightly, and that functional can close a real gap."]}, "run_times": {"this_property": ["Our DFT code, r²SCAN+rVV10 single point with Bader charges (6 atoms, 726 k-points): 23 s on 4 vCPUs (Intel Xeon)."]}}